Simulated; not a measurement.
{"step": "Si• + H₂S → Si–SH + H", "site": "a dangling bond on Si, backed by two Si and one Ge (a centre of the Pb family)", "place": "0.9 Å into the Si₀.₇₅Ge₀.₂₅ from interface 1, strained Si₀.₇₅Ge₀.₂₅(001) under SiO₂", "stack": "SiO₂ on strained Si₀.₇₅Ge₀.₂₅(001)", "series": ["a molecule that passivates one dangling bond and frees an H atom (at H106, a dangling bond on Si, backed by two Si and one Ge (a centre of the Pb family)) in a stack of SiO₂ on strained Si₀.₇₅Ge₀.₂₅(001), by the molecule", "the step X• + H₂S → X–SH + H (X is the site's own atom), at the dangling bonds in a stack of SiO₂ on strained Si₀.₇₅Ge₀.₂₅(001)"], "model": "The clean cell has 208 atoms and is 10.9 × 10.9 Å in the plane. It repeats 18 Å of Si₀.₇₅Ge₀.₂₅ and 12 Å of amorphous SiO₂, with no vacuum. In the plane the Si₀.₇₅Ge₀.₂₅ has r²SCAN's lattice constant of Si (a = 5.444 Å). The alloy is ordered, but its atoms that bond to the film's anions are all Si, and so are those that bear H. Its band edges are those of a 16-atom cell of another order, which in r²SCAN lay within 0.06 eV (about 10% of the gap) of the mean of six random 64-atom ones. The film is one small, fully bonded network of about 2.2 g/cm³, which stands in for the glass. The channel's atoms with one, two and three bonds to O number 2, 5 and 2 at interface 1, and 2, 5 and 0 at interface 2. The cell has the bonds of a model of SiO₂ on Si(001). That is one of 48 networks that were annealed by switching bonds under a model of springs, with six H atoms on chosen sorts of site. The learned potential PET-MAD relaxed the lowest, and r²SCAN chose among eight for a low energy, a clean gap, a small field in the channel and a usual density. The cell was aged until 47 anneals and pushes with PET-MAD proposed nothing that r²SCAN put 0.01 eV lower. r²SCAN then relaxed its atoms and its period. A real interface has many local structures, and this is only one. The disorder of so small a cell leaves a built-in field of about 0.5 V/nm in the film, in HSE06, which shifts its levels with depth. The alloy's order has two planes of pure Si and two of half Ge in turn, which a trend with depth will follow. The three planes beside interface 2 have no Ge.", "method": "Plane-wave PAW DFT in our DFT code, with waves that fade out about a cutoff of 510 eV and end at 561, the one k-point (¼, ¼, ¼) and 0.01 eV of Gaussian smearing. A model of springs sketched routes for this step, with its possible partners and the sides from which they meet. PET-MAD and another learned potential followed those, and proposed 8 routes. The meta-GGA r²SCAN took a single point at each one's top, and relaxed the ends of the lowest 5, with all atoms free in a fixed lattice. It ran a climbing-image nudged elastic band of five inner images on 3 of them, and the one with about the lowest top is given, with a preference for the named bonds and for low ends. The screened hybrid HSE06 then relaxed that route's ends and band again. The values in the double range-separated hybrid HISS and the long-range corrected hybrid LC-ωPBE are single points on HSE06's structures. The values in r²SCAN+rVV10 and the GGA RPBE are single points on r²SCAN's structures. The periodic images of each stage's fitted dipole are removed by this study's own model of layered dielectrics. Every functional's start, top and end were solved with a search for lower electronic states. This is one step at one site of one model, and another mechanism can be lower. The energies have no vibrations, tunnelling or temperature.", "known_errors": "Against 10 measured activation energies of H₂'s reaction with dangling bonds and of the H's loss, with zero-point terms, HSE06 was 0.35 eV off on average (16% of their size). That missed our marks, but beat predicting no change between like cases. The others' mean misses were: HISS 0.36 eV (17%), r²SCAN 0.39 eV (18%). At the Si and Ge of a channel, its barriers counted from H₂ in the gas were on average 0.33 eV too low (21%), and its energies to free an H atom 0.48 eV too high (18%). Some of the measured barriers count from H₂ dissolved in the oxide, which could move that first error by 0.1 eV (6%) either way. Those are all in Si, SiGe, SiC or SiO₂, and no other material's, passivant's or step's energy was checked. In 162 cases drawn at random, a wider search from another seed found a top over 0.1 eV lower in r²SCAN for 11, by up to 1.05 eV (65% of its barrier). In 124 cases, VASP's r²SCAN barrier on the same structures differed by 0.01 eV on average (0.9%). A site alone was relaxed once from the clean stack's structure, with no search for lower forms. ", "notes": ["In HSE06 the step between the relaxed ends differs from its name, as Si100–S209 is bonded at both ends.", "In HSE06 and r²SCAN the H that is given off ends bonded to Si90, and not as a free atom.", "In HSE06 the program warned that an end may lie above its minimum, which would make the barrier from it too low.", "The two paths differ in whether Si100–S209 changes, so some of the functionals' spread may come from that."], "conventions": "The reaction energy is the end's less the start's. Each is this route's own local minimum, with the reactants or the products side by side, and their lowest form can lie well under it. Atoms keep their numbers in the clean stack, but for added ones and the site's own H, which follow those, and z runs across the layers. Each near atom is given in one periodic image, so a bond may cross the cell's edge. An IAO charge is an atom's charge in our DFT code's intrinsic atomic orbitals.", "bonds_in_HSE06": {"broken": ["Si81–Si90", "S209–H211"], "formed": ["Si90–H211"]}, "barrier_eV": {"HSE06": 0.42, "HISS": 0.55, "LC-ωPBE": 0.72, "r²SCAN": 0.42, "r²SCAN+rVV10": 0.42, "RPBE": 0.31}, "reverse_barrier_eV": {"HSE06": 0.84, "HISS": 1.03, "LC-ωPBE": 1.17, "r²SCAN": 0.91, "r²SCAN+rVV10": 0.92, "RPBE": 0.72}, "reaction_energy_eV": {"HSE06": -0.42, "HISS": -0.48, "LC-ωPBE": -0.45, "r²SCAN": -0.49, "r²SCAN+rVV10": -0.5, "RPBE": -0.41}, "eV over the neutral dangling bond alone and H₂S in the gas": {"start": {"HSE06": 0.65, "HISS": 0.62, "LC-ωPBE": 0.68, "r²SCAN": 0.39, "r²SCAN+rVV10": 0.05, "RPBE": 1.19}, "top": {"HSE06": 1.08, "HISS": 1.16, "LC-ωPBE": 1.4, "r²SCAN": 0.81, "r²SCAN+rVV10": 0.48, "RPBE": 1.5}, "end": {"HSE06": 0.23, "HISS": 0.14, "LC-ωPBE": 0.23, "r²SCAN": -0.1, "r²SCAN+rVV10": -0.44, "RPBE": 0.78}}, "agreement_of_the_functionals": {"spread_of_the_barrier": "0.41 eV, or 98% of HSE06's barrier", "all_give_the_reaction_energy_one_sign": true}, "paths": {"HSE06": {"distance_along_it_angstrom": [0.0, 1.39, 3.3, 4.6, 6.32, 8.48, 10.53], "uncorrected_energy_eV": [0.0, 0.08, -0.01, 0.43, -0.43, -0.43, -0.42], "lengths_angstrom": {"Si81–Si90": [2.39, 2.37, 2.37, 2.4, 2.43, 3.53, 3.55], "Si90–H211": [4.57, 3.78, 2.86, 2.19, 1.48, 1.49, 1.49], "Si100–S209": [2.57, 2.32, 2.27, 2.23, 2.14, 2.15, 2.15], "S209–H211": [1.34, 1.35, 1.37, 1.46, 3.0, 2.94, 2.64]}}, "r²SCAN": {"distance_along_it_angstrom": [0.0, 1.4, 3.11, 4.47, 6.16, 7.99, 9.66], "uncorrected_energy_eV": [0.0, 0.12, 0.04, 0.43, -0.41, -0.25, -0.49], "lengths_angstrom": {"Si81–Si90": [2.39, 2.38, 2.37, 2.4, 2.43, 2.82, 3.57], "Si90–H211": [4.58, 3.7, 2.88, 2.2, 1.48, 1.5, 1.49], "Si100–S209": [2.59, 2.37, 2.28, 2.24, 2.15, 2.16, 2.16], "S209–H211": [1.35, 1.35, 1.38, 1.47, 3.05, 2.88, 2.67]}}}, "hydrogen's_vibrations_in_r²SCAN": {"moving_atoms_with_all_others_held": ["H211"], "harmonic_modes_per_cm": {"start": [527, 868, 2614], "top": [660, 781, 1005], "end": [697, 859, 2101]}, "note": "The top's unstable mode needs atoms that are held here, so it isn't among these, and the top's zero-point term keeps a mode too many.", "zero_point_energy_to_add_eV": {"barrier": {"H": -0.097, "D": -0.069}, "reverse_barrier": {"H": -0.075, "D": -0.053}, "reaction_energy": {"H": -0.022, "D": -0.015}}}, "rates": {"about": "Estimates as (kT/h) exp(−barrier/kT), with any zero-point term above, and with no entropy or tunnelling. They are for atoms that already lie as at that end, so the supply of a reactant isn't in them. A barrier under 0.15 eV has none, nor has a path with no top between its ends, or an end that is held or that lies over a dip. The isotope ratio is from the harmonic partition functions of the modes above. An error of 0.1 eV is a factor of 18 at 125 °C, and of 6 at 400 °C.", "forward at 125 °C": {"log10_per_second": {"HSE06": 8.8, "HISS": 7.2, "LC-ωPBE": 5.0, "r²SCAN": 8.8, "r²SCAN+rVV10": 8.8, "RPBE": 10.2}, "spread_in_decades": 5.2, "rate_over_that_with_D_for_every_moving_H": 2.2}, "forward at 400 °C": {"log10_per_second": {"HSE06": 10.7, "HISS": 9.8, "LC-ωPBE": 8.5, "r²SCAN": 10.7, "r²SCAN+rVV10": 10.7, "RPBE": 11.6}, "spread_in_decades": 3.1, "rate_over_that_with_D_for_every_moving_H": 1.5}, "reverse at 125 °C": {"log10_per_second": {"HSE06": 3.2, "HISS": 0.8, "LC-ωPBE": -0.9, "r²SCAN": 2.3, "r²SCAN+rVV10": 2.2, "RPBE": 4.8}, "spread_in_decades": 5.7, "rate_over_that_with_D_for_every_moving_H": 1.8}, "reverse at 400 °C": {"log10_per_second": {"HSE06": 7.4, "HISS": 6.0, "LC-ωPBE": 4.9, "r²SCAN": 6.9, "r²SCAN+rVV10": 6.8, "RPBE": 8.3}, "spread_in_decades": 3.4, "rate_over_that_with_D_for_every_moving_H": 1.3}}, "electrons_in_HSE06": {"gap of Si₀.₇₅Ge₀.₂₅, eV": 0.91, "start": {"iao_charges": {"S209": 0.0, "H210": 0.12, "H211": 0.14, "Si100": -0.07}, "hirshfeld_spins": {"Si100": 0.4, "S209": 0.15, "Ge93": 0.09}, "localised orbitals over the valence edge of Si₀.₇₅Ge₀.₂₅": [{"eV": 0.39, "spin": "up", "filling": 1.0, "largest_shares": {"Si100": 0.34, "S209": 0.11, "Ge93": 0.1, "Si87": 0.07}}]}, "top": {"iao_charges": {"S209": 0.09, "H210": 0.14, "H211": 0.06, "Si100": 0.11}, "hirshfeld_spins": {"Si90": 0.15, "S209": 0.12, "Si82": 0.09, "H211": 0.07}, "localised orbitals over the valence edge of Si₀.₇₅Ge₀.₂₅": [{"eV": 0.91, "spin": "up", "filling": 1.0, "largest_shares": {"H211": 0.12, "Si90": 0.1, "S209": 0.1, "Si82": 0.09}}]}, "end": {"iao_charges": {"S209": -0.26, "H210": 0.12, "H211": -0.14, "Si100": 0.16}, "hirshfeld_spins": {"Si81": 0.47}, "localised orbitals over the valence edge of Si₀.₇₅Ge₀.₂₅": [{"eV": 0.87, "spin": "down", "filling": 0.0, "largest_shares": {"Si81": 0.36}}]}}, "ends_in_HSE06": {"start": [{"atom": "S209", "bonds_angstrom": {"H211": 1.343, "H210": 1.348, "Si100": 2.568}, "bond_angles_degrees": [93.2, 95.0, 115.8]}, {"atom": "H210", "bonds_angstrom": {"S209": 1.348}}, {"atom": "H211", "bonds_angstrom": {"S209": 1.343}}, {"atom": "Si100", "bonds_angstrom": {"Si105": 2.298, "Si92": 2.31, "Ge93": 2.387, "S209": 2.568}, "bond_angles_degrees": [87.7, 98.3, 101.1, 113.2, 114.4, 139.4]}], "end": [{"atom": "S209", "bonds_angstrom": {"H210": 1.344, "Si100": 2.153}, "bond_angles_degrees": [91.8]}, {"atom": "H210", "bonds_angstrom": {"S209": 1.344}}, {"atom": "H211", "bonds_angstrom": {"Si90": 1.494}}, {"atom": "Si100", "bonds_angstrom": {"S209": 2.153, "Si105": 2.296, "Si92": 2.318, "Ge93": 2.408}, "bond_angles_degrees": [97.7, 102.6, 110.0, 111.6, 115.9, 118.4]}]}, "near_atoms_in_HSE06_angstrom": {"start": {"H211": [-0.32, -1.0, 2.25], "S209": [-0.93, -2.06, 1.69], "H210": [-0.75, -2.84, 2.78], "Si90": [-0.24, 1.89, -1.28], "O108": [-0.96, 1.56, 0.21], "O107": [-2.22, -0.23, -0.82], "Si100": [0.8, -2.35, -0.19], "Si82": [0.94, 0.35, -2.68], "Ge93": [2.39, -1.05, -1.4], "O197": [-3.03, 0.31, 1.6], "Si98": [0.95, 3.53, -0.17], "O203": [1.77, 2.91, 1.09], "O171": [3.54, 0.93, 1.18], "Si101": [4.06, 0.09, -0.12], "O172": [1.31, -0.28, 3.73], "O174": [2.71, -2.09, 2.23], "Si92": [-0.41, -3.8, -1.52], "Si105": [2.16, -3.39, 1.35], "Si81": [-1.67, 2.98, -2.84], "O157": [-0.07, 1.9, 4.0], "O192": [-2.71, -1.06, 3.81], "Si135": [2.35, -1.52, 3.71], "O196": [-4.2, -3.05, 1.13], "O190": [-2.17, -4.76, 1.21], "O200": [1.55, -4.4, 2.51], "O206": [1.66, -2.73, 4.53], "Si131": [-3.54, -4.29, 1.92], "O204": [-3.15, -3.74, 3.39], "Si134": [-3.33, -2.45, 4.36], "Si117": [1.34, -4.27, 4.11], "O183": [-0.19, -4.67, 4.44]}, "top, those over 0.1 Å from the start": {"H211": [0.0, 0.0, 0.0], "S209": [-0.32, -1.08, 0.93], "H210": [0.66, -0.71, 1.79], "Si90": [-0.31, 1.83, -1.15], "O108": [-1.24, 1.82, 0.32], "O107": [-2.33, -0.05, -0.85], "Si100": [0.91, -2.51, -0.25], "O197": [-3.19, 0.29, 1.56], "O172": [1.37, -0.33, 3.79], "Si105": [2.18, -3.48, 1.41], "O192": [-2.63, -1.14, 3.68], "Si135": [2.38, -1.6, 3.77], "Si134": [-3.23, -2.49, 4.35]}, "end, those over 0.1 Å from the start": {"H211": [1.01, 0.48, 0.35], "S209": [-0.48, -1.49, 1.27], "H210": [-0.97, -2.67, 1.69], "Si90": [0.23, 1.44, -0.49], "O108": [-1.14, 1.69, 0.41], "O107": [-2.27, -0.01, -0.95], "Si100": [0.83, -2.47, -0.14], "Si82": [0.85, 0.41, -2.62], "O197": [-3.21, 0.24, 1.5], "Si98": [1.06, 3.53, 0.01], "O203": [1.99, 3.26, 1.33], "O171": [3.56, 1.06, 1.12], "O172": [1.39, -0.32, 3.82], "Si105": [2.23, -3.47, 1.38], "Si81": [-1.73, 3.01, -3.0], "O157": [0.03, 1.89, 3.97], "O192": [-2.59, -1.1, 3.69], "O204": [-3.0, -3.73, 3.37], "Si134": [-3.2, -2.45, 4.34]}}, "other_routes_in_r²SCAN": ["Its top lies 0.12 eV under the given one's, and in it Ge93–Si100 also breaks.", "Its top lies 0.02 eV under the given one's."], "run_times": ["r²SCAN relaxation in our DFT code (208 atoms): 37 s on 16 vCPUs (AMD EPYC).", "r²SCAN single point with a search for lower states in our DFT code, 5 runs (207 to 210 atoms): 97 to 347 s each on 16 vCPUs (AMD EPYC, AMD EPYC 9755, Intel Xeon).", "sketches of the reaction's routes from a model of springs: 4 s on 2 vCPUs (AMD EPYC).", "searches for saddles and their ends with a learned potential, and not DFT (210 atoms): 48 s on one shared H100.", "r²SCAN single point in our DFT code, 8 runs (210 atoms): 70 to 158 s each on 16 vCPUs (AMD EPYC, Intel Xeon).", "r²SCAN relaxation of a reaction's end in our DFT code, 13 runs (207 to 210 atoms): 114 to 537 s each on 16 vCPUs (AMD EPYC, Intel Xeon).", "search of the reaction's routes with the learned potential PET-MAD (210 atoms): 831 s on 16 vCPUs (AMD EPYC).", "r²SCAN elastic band in our DFT code, 3 runs (210 atoms): 3,022 to 3,812 s each on 16 vCPUs (AMD EPYC, AMD EPYC 9755, Intel Xeon).", "HSE06 relaxation in our DFT code (208 atoms): 221 s on 16 vCPUs (AMD EPYC).", "HSE06 single point with a search for lower states in our DFT code, 5 runs (207 to 210 atoms): 31 to 34 s each on one H100.", "HSE06 relaxation of a reaction's end in our DFT code, 2 runs (210 atoms): 665 to 1,383 s each on 16 vCPUs (AMD EPYC 9755, Intel Xeon).", "HSE06 elastic band in our DFT code (210 atoms): 9,838 s on 32 vCPUs (Intel Xeon).", "HSE06 relaxation of a reaction's end in our DFT code (207 atoms): 16 s on one H200.", "HISS single point with a search for lower states in our DFT code, 3 runs (210 atoms): 47 to 52 s each on one H100.", "HISS single point with a search for lower states in our DFT code, 2 runs (207 to 208 atoms): 46 to 58 s each on one H200.", "RPBE single point with a search for lower states in our DFT code, 5 runs (207 to 210 atoms): 51 to 216 s each on 16 vCPUs (AMD EPYC, Intel Xeon).", "r²SCAN+rVV10 single point with a search for lower states in our DFT code, 5 runs (207 to 210 atoms): 75 to 290 s each on 16 vCPUs (AMD EPYC, Intel Xeon).", "LC-ωPBE single point with a search for lower states in our DFT code, 4 runs (207 to 210 atoms): 64 to 152 s each on one H100.", "LC-ωPBE single point with a search for lower states in our DFT code (208 atoms): 63 s on one H200.", "r²SCAN displacements of hydrogen in our DFT code, 3 runs (210 atoms): 334 to 608 s each on 16 vCPUs (Intel Xeon, Intel Xeon 6975P-C)."]}